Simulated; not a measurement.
{"formula": "K2CeScS4", "space_group": "P2/m", "property": "relaxed structure and formation energy", "method": {"name": "r²SCAN+rVV10", "program": "dft"}, "notes": ["A learned potential took the relaxation's first steps, and DFT finished it. No distortion of lower symmetry was looked for, except any that an order of spins or orbitals brings, so the crystal may be unstable against one.", "The hull is built from a list of measured and predicted phases of these elements, in the same method. Most of those were relaxed by a learned potential and then loosely by DFT, which in a few left the potential's cell as it was.", "In our tests the cohesive energies of 22 transition metals missed by 0.4 eV per atom on average, and a compound carries its elements' errors in proportion.", "A label such as K1 counts that element's sites, in the structure's order.", "The formation energy is relative to bcc K, fcc Ce, hcp Sc (ferromagnetic in r²SCAN+rVV10, unlike the real metal; the moments lower that metal by about 40 meV per Sc atom) and orthorhombic S₈.", "Our list of phases has no other structure of this formula, so none was compared.", "r²SCAN leaves the 4f electron of trivalent Ce at the Fermi level, which can make an insulator a metal. A partly filled 4f shell has several states in r²SCAN, and a calculation can end in one that is up to 0.1 eV per atom above the lowest.", "Beside the open 4f shell of trivalent Ce, Eu or Yb, the gap in r²SCAN+rVV10 usually opens at the 4f levels, and was 4 to 8 times too narrow in our tests on five oxides.", "r²SCAN+rVV10 can choose the wrong magnetic order, or give one to a crystal that really has none.", "The moment on Ce is the spin alone, without the orbital moment, which opposes the spin and is usually larger."], "caution": "Some of these results are doubtful; see the notes after them.", "values": {"formation_energy_eV_per_atom": -2.065, "energy_above_hull_meV_per_atom": 35, "cohesive_energy_eV_per_atom": 4.9, "band_gap_eV": 0.34, "gap_is_direct": true, "least_direct_gap_eV": 0.34, "density_g_per_cm3": 3.2, "volume_Å3_per_atom": 25.37, "magnetic_order": "ferromagnetic", "kind_of_order_is_decided_in_this_method": false, "net_moment_μB_per_formula_unit": 1.0, "dimensions_of_bonding": 3, "is_polar": false, "nearest_neighbours_Å": {"Sc–S": 2.63, "Ce–S": 2.83, "K–S": 3.1}, "neighbours": {"K1": "6 S (4 at 3.24 and 2 at 3.26 Å) [KS₆ octahedron, angles 77 to 103°]", "K2": "6 S at 3.10 Å [KS₆ octahedron, angles 75 to 105°]", "Ce": "6 S at 2.83 Å [CeS₆ octahedron, angles 82 to 98°]", "Sc": "6 S (2 at 2.63 and 4 at 2.68 Å) [ScS₆ octahedron, angles 83 to 97°]", "S1": "1 Sc at 2.63 Å, 2 Ce at 2.83 Å and 3 K (2 at 3.10 and 1 at 3.26 Å)", "S2": "2 Sc at 2.68 Å, 1 Ce at 2.83 Å and 3 K (1 at 3.10 and 2 at 3.24 Å)"}, "lowest_mixture_of_other_formulas": [{"formula": "KCeS2", "space_group": "R-3m", "share_of_atoms": 0.5, "formation_energy_eV_per_atom": -2.144, "structure_is_from": "the Materials Project"}, {"formula": "KScS2", "space_group": "R-3m", "share_of_atoms": 0.5, "formation_energy_eV_per_atom": -2.056}], "energy_above_that_mixture_meV_per_atom": 35}, "structure": {"cell": {"a": 6.97, "b": 4.017, "c": 7.605, "beta": 107.61}, "sites": [["K", "1a", 0, 0, 0], ["K", "1e", 0.5, 0.5, 0], ["Ce", "1f", 0, 0.5, 0.5], ["Sc", "1g", 0.5, 0, 0.5], ["S", "2m", 0.2567, 0, 0.7055], ["S", "2n", 0.2856, 0.5, 0.3027]], "relaxed_in": "r²SCAN+rVV10", "before_relaxation": {"source": "a calculated one from the Alexandria database", "space_group": "P2/m", "cell": {"a": 6.969, "b": 4.034, "c": 7.698, "beta": 107.43}, "sites": [["K", "1a", 0, 0, 0], ["K", "1e", 0.5, 0.5, 0], ["Ce", "1f", 0, 0.5, 0.5], ["Sc", "1g", 0.5, 0, 0.5], ["S", "2m", 0.2523, 0, 0.7024], ["S", "2n", 0.2842, 0.5, 0.3052]]}}, "notes_on_the_results": {"notes": ["The lowest orders that were compared lie within 1 meV per magnetic atom of each other, so in this method the crystal would order only below about 10 K, if at all, unless other pairs of spins couple more strongly.", "Through its 6 S, Ce shares edges with 2 Ce and 4 Sc. Through its 6 S, Sc shares edges with 4 Ce and 2 Sc. That count leaves out K.", "The magnetic order is undecided, since the lowest states are too close to rank with confidence.", "The gap depends on the order: in r²SCAN+rVV10 and on the same k-points, another state, with opposed spins and no net moment, has a gap that is 0.05 eV wider.", "The band gap is direct, at the zone-boundary point k = (0.5, 0.5, −0.5). Both edges of the gap belong to the majority spin. The valence bands are as high at the zone-boundary point k = (0, 0.5, 0), to within 0.01 eV. Here k is in the reciprocal axes of the conventional cell."], "on_the_method": {"known_error": "On compounds with a large volume per atom in our tests, it missed measured formation enthalpies by 0.06 eV per atom and volumes by 1.7% on average. Its competing phases and elements may have used any of our builds. Put on one zero, their energies agreed within 0.13 meV per atom in nine of ten, but about one magnetic run in fifty ended in another state."}}, "run_times": {"relaxation_and_ground_state": ["The learned potential PET-MAD, first guess at the structure, which DFT may not use (8 atoms): 14 s on 4 vCPUs (AMD EPYC).", "r²SCAN+rVV10 single point, 4 runs (8 atoms, spin-polarised): from 2.5 min (50 k-points) to 3.0 min (100 k-points, light settings) on 4 vCPUs (Intel Xeon), summing to 11 min.", "r²SCAN+rVV10 single point, 12 runs (spin-polarised): from 10 s (16 atoms, 48 k-points, light settings) to 3.2 min (32 atoms, 64 k-points) on 16 vCPUs, summing to 11 min.", "r²SCAN+rVV10 relaxation, 5 runs (spin-polarised): from 1.9 min (8 atoms, 100 k-points, 6 steps) to 6.8 min (32 atoms, 64 k-points, 4 steps) on 16 vCPUs (Intel Xeon), summing to 18 min.", "r²SCAN+rVV10 relaxation, with its SCF unconverged (8 atoms, 200 k-points, spin-polarised): 99 s on 16 vCPUs (Intel Xeon).", "r²SCAN+rVV10 single point (8 atoms, 100 k-points, light settings): 14 s on 4 vCPUs (Intel Xeon).", "r²SCAN+rVV10 single point with band energies, 3 runs (8 atoms, 256 k-points, spin-polarised): from 57 s (bands at 185 k-points) to 83 s (bands at 20 k-points) on 16 vCPUs, summing to 3.6 min.", "Together these used 10 vCPU-hours."]}}